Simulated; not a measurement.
{"material": "amorphous Sb₁₉Se₄₇S₃₄", "nominal_atomic_percent": {"S": 34.0, "Sb": 19.0, "Se": 47.0}, "how_its_cells_were_made": "A learned potential (a NEP) cooled 6 melts of about 100 atoms (starting temperature 1200 K) at 0.7 K/ps, under 0.3 GPa, and another, PET-MAD, annealed them. VASP, in r²SCAN+rVV10 without spin, then relaxed each glass's atoms and volume at 0 K. The melts were cooled under a load, which was chosen to bring six trial glasses near their measured densities. So fast a quench leaves more disorder than a real glass has, and the composition may really crystallise or unmix.", "cell": "Number 5 of 6. One cell's values scatter about the glass's.", "atoms_in_the_cell": {"S": 33, "Sb": 18, "Se": 46}, "structure": {"method": "A learned potential's quench, last relaxed in r²SCAN+rVV10 by our DFT code.", "cubic_cell_side_angstrom": 14.052, "positions_angstrom": {"S": [[5.4, 2.11, 9.45], [9.02, 9.88, 5.78], [9.46, 9.11, 9.57], [2.77, 3.98, 1.38], [12.15, 9.89, 3.57], [9.37, 2.17, 13.52], [9.44, 3.21, 8.61], [12.43, 13.04, 12.85], [0.12, 1.01, 1.78], [12.79, 13.58, 7.18], [6.45, 9.47, 2.12], [9.82, 5.28, 12.16], [10.32, 5.79, 5.86], [6.72, 0.26, 0.7], [6.11, 9.77, 8.27], [4.78, 13.09, 7.87], [3.5, 0.76, 2.67], [11.55, 1.99, 10.97], [8.33, 12.5, 8.39], [1.85, 9.76, 4.55], [1.7, 8.63, 12.85], [5.37, 8.69, 5.52], [1.92, 13.12, 5.17], [6.5, 1.06, 4.14], [12.77, 9.67, 14.02], [1.32, 7.79, 9.02], [1.9, 0.83, 8.44], [9.6, 5.59, 0.12], [3.21, 0.56, 4.7], [4.06, 12.54, 14.01], [4.57, 3.87, 8.97], [8.02, 11.91, 3.23], [11.32, 4.61, 2.78]], "Sb": [[8.15, 2.0, 1.63], [11.75, 2.4, 8.48], [12.41, 4.48, 5.08], [0.39, 11.6, 12.27], [6.64, 11.74, 6.74], [11.22, 6.65, 8.6], [8.97, 3.73, 6.25], [5.46, 7.59, 3.31], [0.97, 10.22, 8.5], [3.46, 8.67, 11.1], [8.85, 8.71, 2.37], [7.71, 10.69, 10.01], [0.82, 6.35, 12.94], [12.49, 11.48, 1.66], [11.33, 13.62, 10.74], [5.54, 13.26, 2.56], [10.73, 10.46, 7.62], [7.53, 8.07, 6.56]], "Se": [[6.76, 7.19, 11.11], [12.34, 8.49, 7.16], [12.93, 4.34, 1.35], [12.69, 11.8, 5.88], [1.84, 3.06, 11.55], [9.52, 13.17, 4.08], [9.53, 10.84, 0.77], [5.73, 11.65, 12.8], [13.48, 1.0, 3.88], [0.51, 2.83, 4.78], [7.75, 0.52, 10.79], [5.41, 1.07, 7.4], [8.25, 7.36, 0.23], [2.82, 11.07, 10.26], [9.07, 13.15, 12.04], [7.67, 2.53, 12.22], [7.79, 6.66, 3.99], [13.08, 10.59, 10.17], [0.28, 13.38, 8.84], [13.84, 6.77, 4.63], [7.67, 5.47, 9.78], [1.15, 2.7, 9.25], [1.93, 5.91, 4.42], [10.27, 0.58, 2.37], [7.87, 0.38, 5.69], [6.15, 5.19, 8.04], [1.09, 11.67, 1.67], [5.12, 6.11, 12.4], [13.01, 4.76, 7.97], [12.69, 2.14, 0.56], [12.51, 7.36, 10.87], [10.92, 2.25, 5.48], [1.22, 0.11, 12.51], [2.7, 5.56, 6.63], [3.1, 7.62, 7.66], [1.98, 9.6, 2.34], [4.66, 3.27, 0.3], [11.93, 5.18, 11.59], [11.47, 7.95, 2.88], [2.61, 6.09, 0.84], [3.56, 0.26, 12.74], [6.03, 5.13, 0.41], [3.25, 11.26, 5.31], [5.24, 9.38, 12.96], [2.13, 5.35, 10.91], [10.67, 9.52, 13.28]]}}, "density": {"method": "The volume that VASP's r²SCAN+rVV10 gave after the learned potential's quench.", "known_error": "It was about 4% under the measured density in 32 chalcogenide glasses and films.", "g_per_cm3": 4.12}, "thermal_conductivity": {"method": "Calculated by the harmonic theory of Allen and Feldman, in r²SCAN+rVV10 without spin, by our plane-wave PAW DFT code. That relaxed the cell's atoms again at its volume, to 0.003 eV/Å, and found its force constants by perturbation theory, at 300 eV and Γ. They were interpolated to 4×4×4 wavevectors. The long-ranged forces of the Born charges are left out in this cell, where the filled and empty levels at that k-point, which may be a defect's, lie within 0.5 eV, and the levels there are smeared by 0.05 eV. A mode's diffusivity sums its couplings to the others by the heat flux, and we gave that sum's delta function a Gaussian's standard deviation of 0.41 meV, which is four spacings of the lower half of the modes. The modes have Bose–Einstein statistics, and the structure is frozen at every temperature. Anharmonicity, the long free paths of sound waves, any electrons' heat and a film's interfaces are left out.", "known_error": "It usually reads low, and it failed its check on changes. For about 35 chalcogenide glasses and films at room temperature, it gave a median of about 0.75 of the measured value, and 0.6 to 1.15 for eight in ten. Most bulk selenides read about 0.7, as did Ge₂Sb₂Te₅, the best-measured film, while one laboratory's films and two Te-rich glasses mostly read high. It followed the changes among bulk Ge–Ga–Se glasses, but among like tellurides it did worse than assuming none. Other temperatures are unchecked, and many such glasses soften or crystallise below 600 K.", "at_300_k_w_per_m_k": 0.133, "along_x_y_and_z_at_300_k_w_per_m_k": [0.131, 0.145, 0.124], "by_temperature_w_per_m_k": {"100 K": 0.123, "150 K": 0.129, "200 K": 0.131, "250 K": 0.133, "300 K": 0.133, "400 K": 0.134, "500 K": 0.134, "600 K": 0.134}}, "run_times": ["r²SCAN+rVV10 relaxation, perturbation theory and Allen–Feldman sums in our DFT code (97 atoms): 667 s on 16 vCPUs (AMD EPYC)."]}